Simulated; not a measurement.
{"material": "amorphous Hf₅₂Lu₃₅Al₁₃ oxide", "family": "amorphous high-κ oxides", "design": {"base": "Hf", "second": "Al", "second_percent": 13, "third": "Lu", "third_percent": 35, "fourth": null, "fourth_percent": 0, "nitrogen": 0}, "nominal_atomic_percent": {"Al": 4.71, "Hf": 18.84, "Lu": 12.68, "O": 63.77}, "method": "The learned potential PET-MAD-S 1.6 cooled 6 melts of about 101 atoms (starting temperature 4300 to 4500 K) at 95 to 99 K/ps, with its pressure corrected to DFT's, to 45% of their starting temperature, and then to 300 K in a few ps. r²SCAN+rVV10 then relaxed each glass's atoms and volume at 0 K. Springs kept the hot anions from pairing. So fast a quench leaves more disorder than a real glass has, and the composition may really crystallise or unmix. VASP then calculated the cells in r²SCAN+rVV10 at one k-point, without spin. A cell counts as relaxed if no force is over 0.15 eV/Å. A learned potential proposes how the ions follow a strain or a field, and directions in which it slides are pinned. That can leave one cell's modulus a fifth too high. The moduli are Voigt's averages, an upper bound. Neighbours are counted within 1.32 times the cation's usual distance to its three nearest anions, and their means are over the cations. The mean bond length averages each kind of bond's median. The formation energy is from the elements' crystals and molecules, whose runs had their own cutoff and k-meshes, with no correction. The electrons' responses are plain r²SCAN's. The spectrum is of independent electrons on a finer mesh, with the empty bands raised by HSE06's shift. Tauc's line is fitted where α is 30,000 to 200,000 per cm, and no gap is given where it ends well below the cells' lowest transitions. The index is at 633 nm, from ε∞ in a finite field, with that spectrum's dispersion.", "check_against_measurements": {"summary": "Against measurements on dense films and bulk glasses of oxides and oxynitrides, this method's mean error, and its root-mean-square error in a change, were: density 1% low and 5% (45 cases); Young's modulus 18% low and 21% (29 cases); index 1% high and 3% (34 cases); dielectric constant κ 3% low and 37% (76 cases); Tauc gap 13% low and 23% (31 cases, and 1 with no value). Over amorphous materials of all sorts, they were 1% high and 2% for 50 bond lengths, and 1% high and 13% for 53 coordination numbers. No formation energy or thermal conductivity was compared.", "properties": {"density": {"bar": "met", "least_change_taken_as_resolved": "12%"}, "Young's modulus": {"bar": "missed, with an error in a change of 21% (23% among films), against a bar of 11% and 64% for predicting no change", "least_change_taken_as_resolved": "26%"}, "refractive index": {"bar": "missed, with an error in a change of 4.1% among films, against a bar of 3.5% and 19% for predicting no change", "least_change_taken_as_resolved": "7%"}, "dielectric constant κ": {"bar": "missed, with an error in a change of 37% (45% among films), against a bar of 15% and 90% for predicting no change", "least_change_taken_as_resolved": "57%"}, "Tauc gap": {"bar": "missed, with an error in a change of 23%, against a bar of 9% and 39% for predicting no change", "least_change_taken_as_resolved": "26%"}, "mean bond length": {"bar": "missed, with an error in a change of 2.7% among films, against a bar of 2% and 22% for predicting no change", "least_change_taken_as_resolved": "4%"}, "mean coordination number": {"bar": "missed, with an error in a change of 13% (15% among films), against a bar of 10% and 69% for predicting no change", "least_change_taken_as_resolved": "17%"}}}, "density_g_per_cm3": {"mean": 8.724, "standard_error": 0.106, "cells": 6}, "youngs_modulus_gpa": {"mean": 142.345, "standard_error": 5.074, "cells": 6}, "refractive_index": {"mean": 2.001, "standard_error": 0.015, "cells": 4}, "static_dielectric_constant": {"mean": 15.278, "standard_error": 0.873, "cells": 4}, "tauc_gap_ev": {"mean": 5.507, "standard_error": 0.106, "cells": 4}, "mean_coordination": {"mean": 6.027, "standard_error": 0.073, "cells": 6}, "mean_bond_length_angstrom": {"mean": 2.119, "standard_error": 0.004, "cells": 6}, "formation_energy_ev_per_atom": {"mean": -3.697, "standard_error": 0.009, "cells": 6}, "reuss_lower_bound_on_youngs_modulus_gpa": 113.524, "neighbours": {"Al": {"O": {"number": 4.517, "median_distance_angstrom": 1.801}}, "Hf": {"O": {"number": 6.149, "median_distance_angstrom": 2.089}}, "Lu": {"O": {"number": 6.416, "median_distance_angstrom": 2.246}}, "O": {"Al": {"number": 0.339, "median_distance_angstrom": 1.801}, "Hf": {"number": 1.811, "median_distance_angstrom": 2.089}, "Lu": {"number": 1.276, "median_distance_angstrom": 2.246}}}, "spectrum": {"note": "Near and below the gap it includes the defect states that so fast a quench leaves.", "photon_energy_ev": [4.5, 5.0, 5.5, 6.0, 6.5, 7.0, 7.5, 8.0, 8.5], "epsilon_2": [0.0, 0.0, 0.029, 0.265, 0.849, 1.947, 3.325, 4.141, 4.611]}, "notes_on_the_results": {"remarks": ["HSE06's highest filled and lowest empty levels at Γ, which may be a defect's, lie 5.46, 5.18, 5.08, 5.48 eV apart in the cells. It puts the six levels on each side of the gap 1.16 eV further apart, on average, than r²SCAN does.", "Tauc's line is fitted to the cells' mean r²SCAN spectrum of independent electrons, raised by that much, where α is 30,000 to 200,000 cm⁻¹. α first reaches 10,000 cm⁻¹ at 5.70 eV and 100,000 cm⁻¹ at 6.45 eV.", "The cells' own indices are 1.984, 1.994, 2.046, 1.980, and those cells' mean density is 8.767 g/cm³."]}, "run_times": ["melt and quench on the learned potential PET-MAD-S 1.6 (with VASP's single points, to correct its pressure), 5 runs (102 atoms): 9,421 to 22,296 s each on 4 vCPUs (AMD EPYC).", "r²SCAN+rVV10 relaxation in VASP, 6 runs (97 to 102 atoms): 1,246 to 6,004 s each on 16 vCPUs (AMD EPYC, Intel Xeon).", "r²SCAN response to a field in VASP, 4 runs (97 to 102 atoms): 1,872 to 3,691 s each on 16 vCPUs (AMD EPYC, Intel Xeon).", "r²SCAN+rVV10 force constants in VASP, 4 runs (97 to 102 atoms): 926 to 1,792 s each on 16 vCPUs (AMD EPYC, Intel Xeon).", "r²SCAN+rVV10 elastic constants in VASP, 6 runs (97 to 102 atoms): 1,351 to 2,890 s each on 16 vCPUs (AMD EPYC, Intel Xeon).", "HSE06 levels in VASP, 4 runs (97 to 102 atoms): 442 to 764 s each on 16 vCPUs (AMD EPYC).", "r²SCAN optical spectrum in VASP, 4 runs (97 to 102 atoms): 1,281 to 2,428 s each on 16 vCPUs (AMD EPYC, Intel Xeon).", "melt and quench on the learned potential PET-MAD-S 1.6 (97 atoms): 11,034 s on 4 vCPUs (AMD EPYC)."]}